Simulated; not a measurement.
{"formula": "Tl2CrNpO8", "space_group": "Cmmm", "property": "relaxed structure and formation energy", "method": {"name": "r²SCAN", "program": "dft", "known_error": "On compounds of Pa to Cm in our tests, with or without rVV10, it missed over 50 measured formation enthalpies by 0.07 to 0.08 eV per atom and 147 volumes by 2.2% on average."}, "notes": ["A learned potential took the relaxation's first steps, and DFT finished it. No distortion of lower symmetry was looked for, except any that an order of spins or orbitals brings, so the crystal may be unstable against one.", "The values with spin–orbit coupling rest on a further run, with no atom moved and the spins started along c. All the others leave it out. With Pa to Cm we haven't tested the coupling's effect on the formation energy against measurement, and it can differ much between functionals and between programs.", "The hull is built from a list of measured and predicted phases of these elements, in the same method. Most of those were relaxed by a learned potential and then loosely by DFT, which in a few left the potential's cell as it was.", "In our tests the cohesive energies of 22 transition metals missed by 0.4 eV per atom on average, and a compound carries its elements' errors in proportion.", "In our tests the cohesive energies of Th to Cm missed by up to 1 eV per atom.", "Without spin–orbit coupling, which lowers free atoms of Tl, Pb, Bi and Po, the cohesive energy is too high.", "A label such as O1 counts that element's sites, in the structure's order.", "Our list of phases has no other structure of this formula, so none was compared.", "A partly filled 5f shell has several states in r²SCAN, and a calculation can end in one that is up to 0.1 eV per atom above the lowest, with another gap and another ranking of the magnetic orders.", "The moments on neptunium are the spins alone, without the orbital moment, which opposes the spin and is usually as large or larger. The real moments on neptunium, and their order, may be quite different, or they may vanish.", "Neptunium has no stable isotope, so this crystal is radioactive.", "Its gap is called direct or indirect in the zone of the magnetic cell, which is twice as large as the crystal's primitive cell and folds its bands. r²SCAN puts the filled 5f levels of neptunium too high and the empty ones too low, so the real gap may be much wider than r²SCAN's, as it was by 1.5 to 2 eV in our tests of three dioxides.", "r²SCAN can choose the wrong magnetic order, or give one to a crystal that really has none."], "structure": {"cell": {"a": 6.875, "b": 7.106, "c": 6.47}, "sites": [["Tl", "4k", 0, 0, 0.2373], ["Cr", "2b", 0.5, 0, 0], ["Np", "2c", 0.5, 0, 0.5], ["O", "4g", 0.2316, 0, 0], ["O", "4h", 0.2049, 0, 0.5], ["O", "8n", 0, 0.3242, 0.2399]], "relaxed_in": "r²SCAN", "before_relaxation": {"source": "a calculated one from the Alexandria database", "space_group": "Cmmm", "cell": {"a": 7.039, "b": 7.48, "c": 6.506}, "sites": [["Tl", "4k", 0, 0, 0.2388], ["Cr", "2b", 0.5, 0, 0], ["Np", "2c", 0.5, 0, 0.5], ["O", "4g", 0.2155, 0, 0], ["O", "4h", 0.2045, 0, 0.5], ["O", "8n", 0, 0.3327, 0.2579]]}}, "values": {"formation_energy_eV_per_atom": -1.773, "energy_above_hull_meV_per_atom": 130, "cohesive_energy_eV_per_atom": 4.67, "band_gap_eV": 0.55, "gap_is_direct": false, "least_direct_gap_eV": 0.6, "density_g_per_cm3": 8.68, "volume_Å3_per_atom": 13.17, "magnetic_order": "antiferromagnetic", "kind_of_order_is_decided_in_this_method": true, "net_moment_μB_per_formula_unit": 0.0, "formation_energy_with_spin_orbit_eV_per_atom": -1.781, "band_gap_with_spin_orbit_eV": 0.54, "dimensions_of_bonding": 3, "is_polar": false, "nearest_neighbours_Å": {"Cr–O": 1.85, "Np–O": 2.03, "Tl–O": 2.21}, "neighbours": {"Tl": "6 O (4 at 2.21 and 2 at 2.30 Å) [TlO₆ octahedron, angles 79 to 94°]", "Cr": "6 O (2 at 1.85 and 4 at 1.99 Å) [CrO₆ octahedron, angles 78 to 102°]", "Np": "6 O (2 at 2.03 and 4 at 2.10 Å) [NpO₆ octahedron, angles 73 to 107°]", "O1": "1 Cr at 1.85 Å and 2 Tl at 2.21 Å", "O2": "1 Np at 2.03 Å and 2 Tl at 2.21 Å", "O3": "1 Cr at 1.99 Å, 1 Np at 2.10 Å and 1 Tl at 2.30 Å"}, "shortest_distances_of_other_pairs_Å": {"Tl–Tl": 3.07, "Cr–Np": 3.23, "Tl–Cr": 3.76, "Tl–Np": 3.83}, "lowest_mixture_of_other_formulas": [{"formula": "NpO3", "space_group": "I4/mcm", "share_of_atoms": 0.333, "formation_energy_eV_per_atom": -2.971, "structure_is_by_analogy": true}, {"formula": "TlCrO4", "space_group": "Pnma", "share_of_atoms": 0.333, "formation_energy_eV_per_atom": -1.513, "structure_is_from": "the Materials Project"}, {"formula": "Tl2CrO4", "space_group": "C2/m", "share_of_atoms": 0.194, "formation_energy_eV_per_atom": -1.543, "structure_is_from": "the Materials Project"}, {"formula": "Tl2O3", "space_group": "Ia-3", "share_of_atoms": 0.139, "formation_energy_eV_per_atom": -0.783, "structure_is_from": "the Materials Project"}], "energy_above_that_mixture_meV_per_atom": 130}, "notes_on_the_results": {"notes": ["Through its 6 O, Tl shares edges with 2 Tl, and corners with 4 Cr and 4 Np. Through its 6 O, Cr shares edges with 2 Np, and corners with 8 Tl. Through its 6 O, Np shares edges with 2 Cr, and corners with 8 Tl.", "The formation energy is relative to hcp Tl, antiferromagnetic bcc Cr, α-Np and O₂ molecules.", "Spin–orbit coupling changes the gap by at most a third, and on average narrows the direct gaps by under a third of the least one, so the bands are taken not to be inverted by it."]}, "run_times": {"relaxation_and_ground_state": ["The learned potential PET-OMat, first guess at the structure, which DFT may not use (12 atoms): 10 s on 4 vCPUs (AMD EPYC).", "r²SCAN single point, 17 runs: from 10 s (12 atoms, 72 k-points, light settings) to 65 s (24 atoms, 48 k-points, spin-polarised, light settings) on 4 vCPUs (Intel Xeon), summing to 9.8 min.", "r²SCAN single point, 22 runs (spin-polarised): from 10 s (12 atoms, 72 k-points, light settings) to 2.5 min (24 atoms, 64 k-points, light settings) on 16 vCPUs (Intel Xeon), summing to 15 min.", "r²SCAN relaxation (12 atoms, 216 k-points, spin-polarised, 11 steps): 2.3 min on 16 vCPUs (Intel Xeon).", "r²SCAN single point with band energies, 4 runs (24 atoms, spin-polarised): from 41 s (36 k-points, bands at 12 k-points) to 2.2 min (128 k-points, bands at 148 k-points) on 16 vCPUs (Intel Xeon), summing to 5.4 min.", "r²SCAN+SOC single point with band energies, 2 runs (24 atoms, 36 k-points): 8.3 min (bands at 12 k-points) and 21 min (with a search for the band edges over many further k-points) on 16 vCPUs (Intel Xeon).", "Together these used 14 vCPU-hours."]}}